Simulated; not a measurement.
{"formula": "Eu2RhCuIn4", "space_group": "Amm2", "property": "Mössbauer parameters", "of": {"nucleus": "151Eu"}, "method": {"name": "r²SCAN", "program": "dft", "known_error": "In our tests its isomer shifts missed 26 measured ones by 1.3 mm/s on average, of a range of 14."}, "notes": ["The parameters are for atoms at rest. Velocities are for the γ ray of 21.54 keV. The coupling is eQVzz, for the ground level's tabulated quadrupole moment Q of +903 mb (Stone, IAEA, INDC(NDS)-0833, 2021). A site's number counts its element's sites in the structure's order.", "The isomer shift is against EuF₃, from the density at the nucleus by a straight line that is fitted to the measured shifts of 26 sites. It spreads the shifts of Eu(II) about half as widely again as they are measured. For Eu(III) it has held only in oxides and a fluoride. Beside Cl and Br, r²SCAN left that ion partly divalent, and its shift 4 mm/s too low. We haven't compared this nucleus's calculated couplings with measured ones.", "Spin–orbit coupling is left out, which can move the gradients at and beside Eu and In. In our tests it moved some heavy elements' by next to nothing, and Bi's in Bi₂Se₃ by over half.", "The gradients are those of the magnetic state, whose order, uneven filling of the orbitals or slight distortion can give a site a gradient or an asymmetry that the structure's symmetry forbids.", "In a metal, Eu that is really trivalent or of intermediate valence can come out too nearly divalent, with a shift that is several mm/s too low.", "Where the asymmetry is near 1, the signs and Vzz's axis say little.", "The remaining notes are on the crystal's structure and ground state.", "r²SCAN puts Eu's filled 4f levels too high, which narrows the gap of a compound of divalent Eu or closes it, and its volume can be 5% too small.", "r²SCAN can choose the wrong magnetic order in a metal."], "values": {"sites": {"Eu1": {"isomer_shift_mm_per_s": -8.0, "quadrupole_coupling_mm_per_s": 11.41, "Vzz_1e21_V_per_m2": 9.08, "asymmetry": 0.89, "Vzz_axis": "along a"}, "Eu2": {"isomer_shift_mm_per_s": -8.7, "quadrupole_coupling_mm_per_s": 10.93, "Vzz_1e21_V_per_m2": 8.69, "asymmetry": 0.23, "Vzz_axis": "along a"}}, "mean_isomer_shift_mm_per_s": -8.3}, "structure": {"cell": {"a": 7.706, "b": 4.461, "c": 10.679}, "sites": [["Eu", "2a", 0, 0, 0], ["Eu", "2b", 0.5, 0, 0.1247], ["Rh", "2a", 0, 0, 0.2758], ["Cu", "2b", 0.5, 0, 0.8414], ["In", "4c", 0.1987, 0, 0.7117], ["In", "4c", 0.3047, 0, 0.4129]], "relaxed_in": "r²SCAN", "starting_structure": "a calculated one from the Open Quantum Materials Database"}, "ground_state": {"method": "r²SCAN", "program": "dft", "energy_above_hull_meV_per_atom": 31, "magnetic_order": "ferromagnetic"}, "notes_on_the_results": {"notes": ["No hyperfine field is given, since in our tests at Eu and Gd its contact part was 3 to 8 times the whole measured field."]}, "run_times": {"this_property": ["r²SCAN single point with electric field gradients, 2 runs (8 atoms, spin-polarised): 2.2 min (1,080 k-points) and 4.9 min (2,240 k-points) on 16 vCPUs (Intel Xeon)."]}}